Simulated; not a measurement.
{"formula": "MnVSbO6", "space_group": "Pbcn", "property": "magnetic ordering temperature, exchange couplings and magnons", "method": {"name": "r²SCAN+U (U = 1.7 eV on Mn and 1 eV on V) fit to collinear orders' energies, with a classical Monte Carlo", "program": "The DFT code and UppASD 6.0.2", "known_error": "On oxides and fluorides with a U it was mostly too low, and came within a quarter of the measured ordering temperature for 7 of 9 in our first test but only 1 of 11 in a second, where it gave 0.1 to 2 times the measured one, and it was far too high for a ferromagnetic iodide."}, "notes": ["These values belong to the calculated collinear order, which may well not be the real one, and another order would have others.", "The couplings are from the energies of collinear orders, with the relaxed crystal held. 13 runs were made, in cells of up to 72 atoms. The k-meshes have 12 to 24 points.", "The model leaves out anisotropy, which can hold a collinear order against a small gain.", "The Curie–Weiss temperature is much rougher than an ordering temperature, and can have the wrong sign where couplings compete.", "A coupling's neighbours are the number of such pairs that an atom of its first site has, on average.", "With the same couplings, quantum spins S would have mean-field and Curie–Weiss temperatures (S + 1)/S times as large as these classical ones.", "With a U the couplings and magnons may still be too strong. Classical spins order too low, which can hide that in the temperature.", "The values leave out spin–orbit coupling.", "The remaining notes are on the crystal's structure and ground state.", "In our tests on oxides of divalent Mn or Ni, the gap in r²SCAN with a U was mostly too narrow, by up to 1.8 eV.", "r²SCAN+U can choose the wrong magnetic order, or give one to a crystal that really has none."], "caution": "Some of these results are doubtful; see the notes after them.", "values": {"curie_temperature_K": null, "mean_field_temperature_K": null, "curie_weiss_temperature_K": 5.5, "model_keeps_the_order": false, "magnon_bandwidth_meV": null, "mean_spins_with_what_they_induce_μB": {"Mn": 5.0}, "chief_couplings": [{"pair": "Mn–Mn", "distance_Å": 3.19, "neighbours": 2, "J_meV": 0.91}, {"pair": "Mn–Mn", "distance_Å": 4.66, "neighbours": 2, "J_meV": -0.1}, {"pair": "Mn–Mn", "distance_Å": 4.96, "neighbours": 2, "J_meV": -0.2}, {"pair": "Mn–Mn", "distance_Å": 5.64, "neighbours": 2, "J_meV": -0.51}, {"pair": "Mn–Mn", "distance_Å": 6.8, "neighbours": 2, "J_meV": 0.63}, {"pair": "Mn–Mn", "distance_Å": 7.42, "neighbours": 4, "J_meV": -0.01}]}, "structure": {"cell": {"a": 4.658, "b": 17.191, "c": 4.96}, "sites": [["Mn", "4c", 0, 0.0583, 0.25], ["V", "4c", 0, 0.3983, 0.25], ["Sb", "4c", 0, 0.7184, 0.25], ["O", "8d", 0.204, 0.3673, 0.5573], ["O", "8d", 0.2453, 0.2947, 0.0752], ["O", "8d", 0.2485, 0.4571, 0.1111]], "relaxed_in": "r²SCAN+U (U = 1.7 eV on Mn and 1 eV on V)", "starting_structure": "a measured one from the Crystallography Open Database"}, "ground_state": {"method": "r²SCAN+U", "program": "dft", "energy_above_hull_meV_per_atom": 0, "magnetic_order": "ferromagnetic", "kind_of_order_is_decided_in_this_method": false}, "notes_on_the_results": {"notes": ["They are fitted to E = −Σ J e·e over pairs of unit vectors, so a positive J favours parallel spins. There are 6 couplings, out to 7.4 Å, which take in those of longer bonds. The fit has no separate term for 2 bonds within that reach. The fit misses the energies by 0.03 meV per spin, where those energies span 3.1 meV per spin. One of the orders lies 0.19 meV per spin below the calculated order.", "All of one atom's couplings add up to: Mn +1.42 meV.", "Cooled in UppASD, the model ends in a spiral or canted state, 0.52 meV per spin below this order. That gain is 42.5% of the cooled state's energy. In that state the Mn–Mn pairs at 3.19 Å that are parallel in this order have a mean cosine of +0.45, and the Mn–Mn pairs at 5.64 Å that are parallel in this order have a mean cosine of −0.45.", "In a classical Monte Carlo (UppASD) the cooled state orders at 2.6 K, against 9.5 K in mean field. Since that state isn't the collinear order that was calculated, neither of its temperatures is given as a value. In two directions or three the order has next to no stiffness against a slow twist, since its couplings are weak there, or cancel. The Monte Carlo's figure then rests on what little holds the order together, and on the shape of the sample that was simulated, so it isn't given as a value. Whether and where the real crystal orders would also depend on quantum fluctuations and on the anisotropy, which is left out.", "The remaining notes are on the crystal's structure and ground state.", "The magnetic order is undecided, since the lowest states are too close to rank with confidence."]}, "run_times": {"this_property": ["r²SCAN+U single point, 3 runs (36 atoms, 24 k-points, spin-polarised): 31 to 54 s each on 4 vCPUs (AMD EPYC), summing to 2.3 min.", "r²SCAN+U single point, 10 runs (spin-polarised): from 14 s (36 atoms, 24 k-points) to 69 s (72 atoms, 16 k-points) on 16 vCPUs (AMD EPYC), summing to 5.8 min.", "UppASD, classical Heisenberg Monte Carlo temperature scan with the model's ground state (4 spins and 28 couplings per cell, supercells of some thousands of spins): 46 s on 16 vCPUs (Intel Xeon).", "Together these used 1.9 vCPU-hours."]}}